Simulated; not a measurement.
{"property": "energy of a planar fault", "host": "AlN", "host_structure": "wurtzite", "fault": "I2 stacking fault on (0 0 0 1)", "series": ["The I2 stacking fault on (0 0 0 1) in wurtzite crystals", "Planar faults in wurtzite AlN"], "definition": "The energy is the excess over the perfect crystal, for each unit of the fault's area.", "method": "r²SCAN, with plane waves and PAW, in a periodic cell of 40 atoms with no vacuum, and one fault in its 50 Å. The stacking defines the structure, so none was searched for. The atoms and the cell relaxed along the normal, keeping the threefold symmetry. The plane waves faded out smoothly about a cutoff of 510 eV, with Gaussian smearing of 0.01 eV, and energies are taken to zero width. It was relaxed on 9×9×1 k-points, and its energy is on 15×15×1. The DFT code's search for lower electronic states ran on each final structure, and included magnetic ones. HSE06, PBEsol and LDA repeated it as single points on r²SCAN's structures, at 480, 480 and 480 eV. The structures were scaled by 1.002 for PBEsol and 0.994 for LDA, which brings the pure host to that functional's own volume. HSE06 took the coarser mesh, and its energies add r²SCAN's change from that to the finer one. TASK gave band edges alone. There is no spin–orbit coupling, and no vibration or temperature. Neighbours are listed out to 2.30 Å, or to 1.22 times the nearest one's distance if that is more.", "known_errors": "Against measured intrinsic, I2 and single Shockley faults in 20 semiconductors, the median error was 10% (6 mJ/m²) in r²SCAN, 11% in HSE06, 18% in PBEsol and 29% in LDA. r²SCAN missed by a factor of 1.7 to 4.6 in ZnO, where it was low, and in GaN, InN, BeO, ZnS and ZnSe, where it was high. Other stackings' energies weren't checked. Cells half as long again moved 14 faults' energies by 1.2 mJ/m² (0.5%) on average, and at most by 9 (2.5%).", "fault_energy_mJ_per_m2": {"r2SCAN": 213, "HSE06": 233, "PBEsol": 196, "LDA": 202}, "agreement": "The methods agree on the sign. They span 37, or 18% of their mean size.", "beyond_DFT": {"about": "The random-phase approximation on r²SCAN's orbitals, in the DFT code, for unrelaxed and evenly spaced layers in a cell of 16 atoms, on 11×11×2 k-points, at 570 eV with screening to 300. The estimate adds its difference from r²SCAN there to r²SCAN's relaxed energy. On 19 measured faults such estimates had a median error of 16% (4 mJ/m²), against about 10% for r²SCAN.", "in_that_cell_mJ_per_m2": {"r2SCAN": 224, "RPA": 228}, "RPA_estimate_mJ_per_m2": 217}, "band_edges": {"about": "These are one-electron levels of the repeated cell, with no exciton. Each shift is from the perfect crystal's edge, aligned by the atoms' potentials midway between faults, and a narrowing over the gap means that the bands overlap. r²SCAN looked for the edges at the crystal's valleys and along lines of the plane's zone, and the other functionals took its best k-points, which are in the cell's first two reciprocal vectors. A share is a level's within 6 Å of a fault's middle, where 25% of the atoms lie. A level that the fault binds weakly or repels depends on the faults' spacing, and on the field that their steps of potential leave between them. A shift away from the gap comes from the repetition, and a lone fault has none. Against 12 measured falls of an exciton's energy at stacking faults, HSE06's narrowing had a median error of 23% (0.03 eV). It was within 15% for six of seven faults in 4H-SiC and 78% too large for the (4,1) fault, and 31 to 52% too small in GaN, ZnO and GaAs. Other boundaries' levels weren't checked. Cells half as long again moved five narrowings by 0.02 eV (14%) on average, and more than doubled 3C-SiC's, which is polar.", "HSE06": {"perfect_gap_eV": 5.596, "narrowing_eV": 0.538, "last_filled_level": {"shift_eV": 0.051, "share_near_a_fault": 0.29, "k_in_the_plane": [0.025, 0.0]}, "first_empty_level": {"shift_eV": -0.487, "share_near_a_fault": 0.98, "k_in_the_plane": [0.5, 0.0]}}, "r2SCAN": {"perfect_gap_eV": 4.906, "narrowing_eV": 0.471, "last_filled_level": {"shift_eV": 0.055, "share_near_a_fault": 0.29, "k_in_the_plane": [0.025, 0.0]}, "first_empty_level": {"shift_eV": -0.416, "share_near_a_fault": 0.98, "k_in_the_plane": [0.5, 0.0]}}, "TASK": {"perfect_gap_eV": 5.904, "narrowing_eV": 0.71, "last_filled_level": {"shift_eV": 0.071, "share_near_a_fault": 0.3, "k_in_the_plane": [0.025, 0.0]}, "first_empty_level": {"shift_eV": -0.64, "share_near_a_fault": 0.98, "k_in_the_plane": [0.5, 0.0]}}, "agreement_on_the_narrowing": "The methods agree on the sign. They span 0.239, or 42% of their mean size."}, "rise_in_an_electron's_potential_energy_across_the_fault_towards_the_cation_face_eV": {"r2SCAN": -0.576, "HSE06": -0.574, "PBEsol": -0.547, "LDA": -0.559}, "at_the_fault_r2SCAN": {"energy_for_each_cell_of_the_plane_meV": 110.9, "area_of_that_cell_ang2": 8.36, "on_the_coarser_mesh_mJ_per_m2": 213, "expansion_along_the_normal_ang": 0.073, "before_relaxing_mJ_per_m2": 226, "layers_by_cubic_or_hexagonal_stacking": "hhhhhhhhhcchhhhhhhhh", "nearest_inequivalent_atoms": [{"element": "N", "height_ang": -5.3, "stacking": "hexagonal", "neighbours_ang": "3 Al at 1.889, 1 Al at 1.898", "bader_charge_e": -2.5}, {"element": "Al", "height_ang": -4.71, "stacking": "hexagonal", "neighbours_ang": "3 N at 1.889, 1 N at 1.898", "bader_charge_e": 2.5}, {"element": "N", "height_ang": -2.81, "stacking": "hexagonal", "neighbours_ang": "3 Al at 1.889, 1 Al at 1.898", "bader_charge_e": -2.5}, {"element": "Al", "height_ang": -2.22, "stacking": "cubic", "neighbours_ang": "3 N at 1.889, 1 N at 1.911", "bader_charge_e": 2.5}, {"element": "N", "height_ang": -0.31, "stacking": "cubic", "neighbours_ang": "3 Al at 1.893, 1 Al at 1.911", "bader_charge_e": -2.49}, {"element": "Al", "height_ang": 0.3, "stacking": "cubic", "neighbours_ang": "3 N at 1.893, 1 N at 1.911", "bader_charge_e": 2.49}, {"element": "N", "height_ang": 2.21, "stacking": "cubic", "neighbours_ang": "3 Al at 1.893, 1 Al at 1.911", "bader_charge_e": -2.5}, {"element": "Al", "height_ang": 2.81, "stacking": "hexagonal", "neighbours_ang": "3 N at 1.893, 1 N at 1.898", "bader_charge_e": 2.5}, {"element": "N", "height_ang": 4.71, "stacking": "hexagonal", "neighbours_ang": "3 Al at 1.889, 1 Al at 1.898", "bader_charge_e": -2.5}, {"element": "Al", "height_ang": 5.3, "stacking": "hexagonal", "neighbours_ang": "3 N at 1.889, 1 N at 1.898", "bader_charge_e": 2.5}]}, "perfect_crystal_r2SCAN": {"space_group": "P6_3mc (186)", "unstrained_cell_to_which_the_indices_refer": {"a_ang": 3.107, "b_ang": 3.107, "c_ang": 4.979, "alpha": 90.0, "beta": 90.0, "gamma": 120.0}, "bulk_modulus_at_fixed_shape_and_sites_GPa": 211, "unstrained_gap_eV": 4.91, "atoms": [{"element": "N", "neighbours_ang": "3 Al at 1.888, 1 Al at 1.900", "bader_charge_e": -2.5}, {"element": "Al", "neighbours_ang": "3 N at 1.888, 1 N at 1.900", "bader_charge_e": 2.5}]}, "structure_r2SCAN": {"space_group": "R3m (160)", "cell_ang": [[3.107, 0.0, 0.0], [1.554, 2.691, 0.0], [-1.554, -0.897, 49.862]], "atoms_ang": ["Al 0.000 0.000 -0.034", "N 0.000 0.000 1.864", "Al 1.554 0.897 2.456", "N 1.554 0.897 4.354", "Al 0.000 0.000 4.947", "N 0.000 0.000 6.845", "Al 1.554 0.897 7.438", "N 1.554 0.897 9.336", "Al 0.000 0.000 9.928", "N 0.000 0.000 11.826", "Al 1.554 0.897 12.419", "N 1.554 0.897 14.317", "Al 0.000 0.000 14.910", "N 0.000 0.000 16.808", "Al 1.554 0.897 17.400", "N 1.554 0.897 19.298", "Al 0.000 0.000 19.891", "N 0.000 0.000 21.789", "Al 1.554 0.897 22.382", "N 1.554 0.897 24.293", "Al 3.107 1.794 24.898", "N 3.107 1.794 26.809", "Al 0.000 0.000 27.413", "N 0.000 0.000 29.311", "Al 3.107 1.794 29.903", "N 3.107 1.794 31.801", "Al 0.000 0.000 32.393", "N 0.000 0.000 34.291", "Al 3.107 1.794 34.884", "N 3.107 1.794 36.782", "Al 0.000 0.000 37.375", "N 0.000 0.000 39.273", "Al 3.107 1.794 39.865", "N 3.107 1.794 41.763", "Al 0.000 0.000 42.356", "N 0.000 0.000 44.254", "Al 3.107 1.794 44.847", "N 3.107 1.794 46.745", "Al 0.000 0.000 47.337", "N 0.000 0.000 49.235"]}, "run_times": ["r²SCAN relaxation of the perfect crystal, in the DFT code (4 atoms): 10 s on 8 vCPUs (AMD EPYC).", "r²SCAN relaxation of a fault, with single points of it and of the perfect crystal, in the DFT code (40 atoms): 118 s on 16 vCPUs (AMD EPYC).", "HSE06 single points on r²SCAN's structures, in the DFT code (40 atoms): 43 s on one H200.", "PBEsol search for the perfect crystal's volume, in the DFT code (4 atoms): 4 s on 8 vCPUs (AMD EPYC).", "PBEsol single points on r²SCAN's structures, in the DFT code (40 atoms): 51 s on 16 vCPUs (AMD EPYC).", "LDA search for the perfect crystal's volume, in the DFT code (4 atoms): 4 s on 8 vCPUs (AMD EPYC).", "LDA single points on r²SCAN's structures, in the DFT code (40 atoms): 47 s on 16 vCPUs (AMD EPYC).", "TASK single points on r²SCAN's structures, in the DFT code (40 atoms): 80 s on 16 vCPUs (AMD EPYC).", "r²SCAN single points with the RPA's energy, on short unrelaxed cells, in the DFT code (16 atoms): 35 s on one H200."]}